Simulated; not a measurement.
{"step": "CH3CCHCCH2* → CH3CCHCCH* + H*", "face": "NiSi₂(111)", "about": "Part of a network of reactions for the thermal atomic layer deposition of NiSi2 on itself. The slab was cut from the crystal at rev-vdW-DF2's lattice (a = 5.437 Å), and is 10.9 Å thick, with its lowest 50% of atoms held and Si outermost. In rev-vdW-DF2 it had the lowest surface energy of 18 endings of 9 low-index faces that aren't polar, each in its smallest cell, at chemical potentials midway between those of the film's equilibria with its two neighbouring solids. In rev-vdW-DF2's tests of this slab with Cl, CO and an adatom, a finer k-mesh than the energies' moved an energy of adsorption by up to 0.02 eV (2.5%), a wider cell (where the site was the same) by 0.009 eV (1.1%), and more held layers by 0.01 eV (1.2%), where the percentages are of those energies' mean size.", "method": "Plane-wave PAW DFT in our DFT code. rev-vdW-DF2 made the structures and vibrations, from starts that learned potentials proposed, and r²SCAN+rVV10, optB88-vdW and RPBE are single points on those structures. optB88-vdW is close kin to rev-vdW-DF2, so their agreement shows little, and RPBE has no dispersion, so it binds large fragments too weakly. A star marks what is adsorbed. Each fragment is alone in its cell on a clean face, where a film that grows is crowded and rough. Energies are electronic, with no zero-point energy unless they say so. The slab is Ni36Si72, with its lowest 54 atoms held, in a cell of 1.15 nm² by 27.5 Å, with a dipole correction. Its k-mesh is 2×2 shifted for structures and 3×3 shifted for energies, which are extrapolated from a Gaussian smearing of 0.2 eV. Each energy had a search for lower electronic states. rev-vdW-DF2's also tested for a magnet, and the other methods have spin only where it found one. Wavenumbers are with the slab held still, so by the reduced mass the stretch of a bond to one of its atoms is too low, by up to about half where that atom is much the lighter. Reactants and products are each at their lowest found, and apart, from runs that aren't among those timed here. Atoms count as bonded within 1.22 times the sum of their covalent radii plus 0.1 Å, and hollows of different stacking aren't told apart.", "search": "The learned potential PET-MAD began 18 scans and 40 guesses with the bonds half made, and refined the lowest, which it also tried at 24 other places. Another learned potential climbed from 32 copies of the lowest tops. DFT tried 1 of the lowest paths, and a lower one may exist. Moves between sites and conformers are taken to be faster than the step. One calculator jumped between all these structures, which is the likely cause of any warning on its trajectory's energy.", "known_errors": ["Against 15 barriers of small molecules on Ru, Rh, Ir and NiAl, derived from measurements (three are those of functionals that match molecular beams, one of them RPBE), the mean absolute error was 0.41 eV (46% of the mean size) in rev-vdW-DF2, 0.50 (55%) in r²SCAN+rVV10, 0.35 (39%) in optB88-vdW and 0.16 (18%) in RPBE. On average rev-vdW-DF2 put the 7 from the gas 0.56 eV (77%) too low, the 5 splittings on the surface 0.29 eV (31%) too low and the 3 recombinations 0.28 eV (22%) too high. In rev-vdW-DF2, 29 differences between them of over 0.2 eV (0.87 on average) were 58% off, and 86% had the right sign. So rev-vdW-DF2 missed our pass mark (0.2 eV and 25%, with differences under 50% off and 85% right in sign). RPBE met it. Trends between faces are barely tested. No measured case had a halogen, a precursor or a large ligand, or was on Mo or a silicide.", "A random 162 steps were searched again on PET-MAD alone, about three times as hard and from another seed. In rev-vdW-DF2 its top was over 0.1 eV lower (about 14% of a typical barrier) in 24, and that much higher in 11. Only 10 of the lower ones were converged saddles that lead to the products, and those were at most 0.5 eV lower.", "As a test of the program alone, VASP made r²SCAN+rVV10 single points on the same structures for 1099 steps of smaller fragments without spin. Its barriers differed from our DFT code's by a mean 0.004 eV (0.6% of their mean size), and by at most 0.03."], "outcome": "The top is a saddle that was converged on DFT's forces, with a negative curvature along its mode. DFT relaxations from its two sides gave the structures before and after it. Those could stop at 0.05 eV/Å, so either may be a shelf and no true minimum.", "top_above_the_reactants_eV": {"rev-vdW-DF2": 1.36, "r²SCAN+rVV10": 1.46, "optB88-vdW": 1.36, "RPBE": 1.39, "range": "0.10 eV, 7% of their mean size (0.10 eV without RPBE)"}, "reaction_energy_eV": {"rev-vdW-DF2": 0.55, "r²SCAN+rVV10": 0.48, "optB88-vdW": 0.54, "RPBE": 0.62, "range": "0.14 eV, 26% of their mean size (0.07 eV without RPBE)", "signs": "agree"}, "rates": {"about": "By transition-state theory, at kT/h over the highest in free energy of the top and the two sides, with no tunnelling, diffusion or count of equivalent paths. Where two fragments meet, a constant is per site, and is to be multiplied by both coverages. The adsorbate's atoms vibrate harmonically on a rigid slab, with imaginary modes and those under 50 cm⁻¹ raised to that, which understates the entropy of what is loosely bound.", "°C": [200, 300, 400], "forward": {"rev-vdW-DF2_zero_point_change_to_the_top_eV": -0.19, "rev-vdW-DF2_prefactor_over_the_top_at_300_°C_per_s": "1.0e+13", "log10_rate_constant_per_s": {"rev-vdW-DF2": [0.4, 2.7, 4.3], "r²SCAN+rVV10": [-0.6, 1.8, 3.6], "optB88-vdW": [0.4, 2.7, 4.3], "RPBE": [0.1, 2.4, 4.1], "range": [1.0, 0.9, 0.7], "range_without_RPBE": [1.0, 0.9, 0.7]}}, "backward": {"rev-vdW-DF2_zero_point_change_to_the_top_eV": -0.09, "rev-vdW-DF2_prefactor_over_the_top_at_300_°C_per_s": "1.3e+13", "log10_rate_constant_per_s": {"rev-vdW-DF2": [5.4, 6.8, 7.8], "r²SCAN+rVV10": [3.6, 5.3, 6.5], "optB88-vdW": [5.2, 6.7, 7.7], "RPBE": [5.8, 7.1, 8.1], "range": [2.2, 1.8, 1.6], "range_without_RPBE": [1.8, 1.5, 1.3]}}}, "in_rev-vdW-DF2": {"apart": {"CH3CCHCCH2*": "C to 1 Si (×2); C to 1 Ni and 1 Si", "CH3CCHCCH*": "C to 1 Ni and 1 Si (×2); C to 1 Si", "H*": "H to 1 Si"}, "along_the_path": {"before": {"eV_against_the_top_on_the_structures_mesh": -1.37, "parting_C1–H2_Å": 1.1, "bonded": "C to 1 Si (×2); C to 1 Ni and 1 Si"}, "top": {"eV_against_the_top_on_the_structures_mesh": 0.0, "parting_C1–H2_Å": 1.89, "bonded": "C to 1 Si (×2); H to 1 Si; C to 1 Ni and 1 Si"}, "after": {"eV_against_the_top_on_the_structures_mesh": -0.85, "parting_C1–H2_Å": 4.06, "bonded": "C to 1 Ni and 1 Si (×2); H to 1 Si; C to 1 Si"}}, "at_the_top": {"bonds_to_the_slab_Å": {"C1–Si(s)": [1.89], "H2–Si(s)": [1.64], "C4–Si(s)": [1.96], "C4–Ni(s)": [2.11], "C7–Si(s)": [1.89]}, "own_bonds_Å": {"C1–C4": 1.44, "C4–C5": 1.48, "C5–C7": 1.35, "C7–C8": 1.5}, "bader_charge_e": -2.32, "bader_charges_e": {"C1": -0.69, "C4": -0.67, "C5": -0.04, "C7": -0.67, "C8": 0.03}, "work_function_eV": {"clean": 4.74, "with_it": 4.33}, "d_band_centre_of_the_bonded_atoms_when_clean_eV": -2.67, "largest_move_of_a_slab_atom_Å": 0.21, "wavenumbers_cm-1": "812i 83 140 162 212 254 342 354 372 444 491 572 611 706 754 818 943 1008 1014 1070 1113 1184 1237 1337 1352 1416 1427 1548 2914 2961 2971 2976 3001", "structure_Å": "C1 0.00 0.00 1.51; H2 0.48 -1.83 1.35; H3 -0.35 -0.03 2.56; C4 1.08 0.90 1.20; C5 1.31 2.01 2.15; H6 1.58 1.73 3.18; C7 1.10 3.31 1.83; C8 1.19 4.44 2.81; H9 1.45 4.08 3.82; H10 1.96 5.17 2.50; H11 0.24 4.99 2.87; Si(s) -1.15 0.15 0.02; Si(s) 0.66 -2.86 0.09; Ni(s) 0.70 1.44 -0.81; Si(s) 2.56 0.31 0.06; Si(s) 0.73 3.64 0.00"}}, "run_times": ["a search for a fragment's poses with the learned potential PET-MAD (119 atoms): 814 s on 16 vCPUs (AMD EPYC).", "a search for a step's saddles with the learned potential PET-MAD (119 atoms): 1,020 s on 16 vCPUs (Intel Xeon).", "rev-vdW-DF2 search for a saddle and its ends in our DFT code, with the learned potential PET-MAD choosing the steps (119 atoms): 447 s on 16 vCPUs (AMD EPYC).", "rev-vdW-DF2 relaxation of a slab in our DFT code (108 atoms): 33 s on 16 vCPUs (AMD EPYC).", "rev-vdW-DF2 single point on a slab in our DFT code, with a search for lower electronic states, 3 runs (108 to 119 atoms): 26 to 398 s each on 16 vCPUs (AMD EPYC, Intel Xeon).", "r²SCAN+rVV10 single point on a slab in our DFT code, with a search for lower electronic states, 2 runs (108 to 119 atoms): 128 to 247 s each on 16 vCPUs (AMD EPYC, Intel Xeon).", "optB88-vdW single point on a slab in our DFT code, with a search for lower electronic states, 2 runs (108 to 119 atoms): 47 to 50 s each on 16 vCPUs (AMD EPYC).", "RPBE single point on a slab in our DFT code, with a search for lower electronic states, 2 runs (108 to 119 atoms): 45 to 51 s each on 16 vCPUs (AMD EPYC).", "searches for saddles and their ends with a learned potential, and not DFT (119 atoms): 17 s on one shared H100.", "rev-vdW-DF2 force constants of an adsorbate by finite differences in our DFT code, 2 runs (119 atoms): 591 to 1,449 s each on 16 vCPUs (AMD EPYC, Intel Xeon)."]}